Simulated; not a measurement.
{"series": "Hf on the In site of amorphous In₃GaZn₂O₈ in a stack of amorphous HfO₂ on amorphous In₃GaZn₂O₈, by its depth at interface 1, amorphous In₃GaZn₂O₈ under amorphous HfO₂", "what_changes": "its depth, and with it the local bonds and strain, and the potential of any built-in field, which in a glass is an accident of this small cell", "about": "These values are gathered from the members' own records, and the series may have further members that aren't given here. A pair of members is compared in the methods that have both. The methods disagree on it if two put it in opposite orders, each by more than any stated margin, and it's otherwise too close to tell if one is within that margin. Signs are counted likewise. A percentage is null where the mean size is within the margin. Agreement between methods doesn't show that they're right.", "quantities": [{"quantity": "the formation energy of charge +1, in eV, with atoms exchanged with their elements and the Fermi level at the valence edge of amorphous In₃GaZn₂O₈", "methods_and_checks": ["Plane-wave PAW DFT, with waves that fade out about a cutoff of 510 eV and end at 561, the one k-point (¼, ¼, ¼) and 0.01 eV of Gaussian smearing. The meta-GGA r²SCAN and the screened hybrid HSE06 each relaxed all the atoms, at a fixed lattice. Each cell is a periodic stack of 200 to 350 atoms or so, and a charge's images are corrected for in a model of layered dielectrics. Each charge has the lowest form that a search found near that site with the charge kept at the defect. Where a level lies outside the stack's gap, one of its charges is only metastable, and may lie several eV over a form that gives its carrier to the bands. A layer's band edges are calculated apart, in the same functional on a k-mesh, and lined up by the potential at its inner atoms. They are the bulk material's, and lack a thin layer's confinement, though a monolayer's are those of the lone sheet. A crystal's have r²SCAN's shift from spin–orbit coupling, which nothing else has, and a glass's lie in the tails of its bands. Against 10 measured levels of dangling bonds at Si and SiC under SiO₂, HSE06 was 0.58 eV off on average (28% of the gap). That failed our check, as it did no better between like cases than predicting no change. On Si its +1/0 levels were on average 0.31 eV too low (28%), and its 0/−1 levels 0.13 eV too high (12%). On SiC those of a C adatom over a second-layer C, which may not be the measured centre, were 2.01 eV too high (62%). Against 46 measured levels of main-group defects in bulk crystals, placed in the middle of such stacks' channels, HSE06 gave a value for 43, and was 0.13 eV off on average (7% of the gap). That missed our marks, but beat predicting no change between like cases. Against 24 measured levels of transition metals placed likewise, HSE06 was 0.18 eV off on average (13% of the gap). That passed our check. Against 9 measured levels in insulators, which are less surely assigned, HSE06 gave a value for 7, and was 0.54 eV off on average (8% of the insulator's calculated gap), mostly too low. That missed our marks, but beat predicting no change between like cases. Against 36 measured valence offsets at insulators, HSE06 was 0.73 eV off on average (36% of their size), mostly too low. That missed our marks, but beat predicting no change between like cases. HSE06's isotropic hyperfine couplings were a median of 22% from 9 measured ones. That missed our marks, but beat predicting no change between like cases."], "members": [{"member": "6.6 Å into the amorphous In₃GaZn₂O₈ from interface 1, amorphous In₃GaZn₂O₈ under amorphous HfO₂ (at In4, which was bonded to six O)", "HSE06": -8.24, "HISS": -9.0, "r²SCAN": -7.18}, {"member": "4.6 Å into the amorphous In₃GaZn₂O₈ from interface 1, amorphous In₃GaZn₂O₈ under amorphous HfO₂ (at In34, which was bonded to six O)", "HSE06": -8.06, "HISS": -8.81, "r²SCAN": -6.98}, {"member": "3.1 Å into the amorphous In₃GaZn₂O₈ from interface 1, amorphous In₃GaZn₂O₈ under amorphous HfO₂ (at In5, which was bonded to five O)", "HSE06": -7.48, "HISS": -8.25, "r²SCAN": -6.37}, {"member": "2.4 Å into the amorphous In₃GaZn₂O₈ from interface 1, amorphous In₃GaZn₂O₈ under amorphous HfO₂ (at In2, which was bonded to six O)", "HSE06": -8.0, "HISS": -8.72, "r²SCAN": -6.97}, {"member": "1.5 Å into the amorphous In₃GaZn₂O₈ from interface 1, amorphous In₃GaZn₂O₈ under amorphous HfO₂ (at In15, which was bonded to five O)", "HSE06": -7.63, "HISS": -8.32, "r²SCAN": -6.62}], "agreement": {"margin": 0.05, "all methods": {"on_each_member's_sign": {"agree": 5, "disagree": 0}, "on_each_pair's_order": {"agree": 9, "disagree": 0, "too_close_to_tell": 1}}, "HISS against HSE06": {"on_each_member's_sign": {"agree": 5, "disagree": 0}, "on_each_pair's_order": {"agree": 10, "disagree": 0}, "mean_difference": -0.738, "mean_absolute_difference_as_percent_of_the_mean_size": 9.4, "mean_absolute_difference_in_changes_between_members_as_percent_of_their_mean_size": 10.3}, "r²SCAN against HSE06": {"on_each_member's_sign": {"agree": 5, "disagree": 0}, "on_each_pair's_order": {"agree": 9, "disagree": 0, "too_close_to_tell": 1}, "mean_difference": 1.06, "mean_absolute_difference_as_percent_of_the_mean_size": 13.4, "mean_absolute_difference_in_changes_between_members_as_percent_of_their_mean_size": 12.8}}}]}